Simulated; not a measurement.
{"material": "amorphous Nb₀.₈B₀.₂O₂.₃ on GaN", "family": "amorphous insulators on GaN and silicon carbide", "design": {"channel": "GaN", "host": "Nb", "guest": "B", "share": 0.2, "nitrogen": 0}, "what": "one cell of amorphous Nb₀.₈B₀.₂O₂.₃", "formula": "Nb24B6O69", "method": "Quenched from the melt with the learned potential PET-MAD, which also gave the vibrations, and relaxed with its cell in r²SCAN (our DFT code). The gap with vibrations is from one snapshot, so its difference from the gap at rest is noisy. A gap is at Γ. It passes over one filled level for every 20 anions, and up to as many empty ones that are spread over fewer than ten atoms. The number of empty levels that are passed over is 0 in r²SCAN, 0 in HSE06, and in dielectric-dependent PBE0 0 at rest and 3 in the snapshot. So those four gaps may not all end on the same level. With no empty level passed over in each, and the same filled ones, the gaps would be 3.40, 4.43, 5.36 and 4.91 eV. Our DFT code is version 0.2.0, and VASP is version 6.6.1, in our patched build r10. PET-MAD gives forces in two ways, as the gradient of its energy and by a quicker direct prediction, which needn't agree with it. This cell was quenched with the gradient, and the glasses in the method's own check against measurements with the direct forces. The optical permittivity is from r²SCAN in VASP.", "check_against_measurements": {"summary": "Barriers for holes were compared with 18 photoemission values from three groups, mostly of simple oxides on GaN. A change of insulator within one group's values was 0.63 eV off, against 1.03 eV for predicting no change, but among the metal oxides alone it was hardly better than predicting no change. Barriers for electrons failed the same check (1.6 eV off, no better than no change), and oxynitrides, the interface's own dipole and the other properties are unchecked.", "properties": {"barrier for holes": {"bar": "missed, with an error in a change of 0.63 eV, where 0.5 was allowed and predicting no change gives 1.03", "least_change_taken_as_resolved": "0.65 eV"}}, "failed": {"barrier for electrons": "an error in a change of 1.63 eV, against a bar of 0.50 and 1.60 for predicting no change"}}, "known_limit": "Against 12 measured cases on GaN and SiC, ten of this method's conduction edges were within about 0.8 eV, as often high as low. MgO's was about 3 eV too low, and that of an oxide of Al and Ti 1.5 eV too high. So a change in the barrier for electrons between insulators was no better than predicting none.", "caveats": ["By our own rule, a cell is partly crystallised if its cations' strongest Bragg peak is over half a perfect crystal's. Glassy ones have 0.15 to 0.4 of it, and some lie between.", "The hybrid's gaps of these glasses can miss those of real films by about 2 eV either way. Silica's is 9.9 eV against a measured 8.9 (Afanas'ev and Stesmans, 2000), and MgO's barriers on GaN are 2.3 eV for holes and 0.1 for electrons, against a measured 1.2 and 2.8 (Supardan and colleagues, 2019)."], "quench_ps": 14.4, "partly_crystallised": false, "density_g_cm3": 3.494, "optical_permittivity_zz": 3.723, "gap_ev": {"r2scan": 3.395, "hse06": 4.43, "dielectric_dependent_pbe0": 5.363, "dielectric_dependent_pbe0_with_vibrations": 5.345}, "cations": {"B": {"anions_around": 3.167, "median_bond_angstrom": 1.381}, "Nb": {"anions_around": 5.333, "median_bond_angstrom": 1.947}}, "largest_force_left_ev_angstrom": 0.029, "structure_from_learned_potential": {"lattice_angstrom": [[11.784, 0.0, 0.0], [0.0, 11.784, 0.0], [0.0, 0.0, 11.784]], "sites_fractional": [["B", 0.1745, 0.06, 0.1077], ["Nb", 0.1714, 0.6254, 0.405], ["B", 0.6962, 0.5962, 0.7232], ["Nb", 0.5855, 0.4882, 0.5349], ["Nb", 0.0187, 0.3707, 0.8189], ["O", 0.6356, 0.6975, 0.7677], ["O", 0.4779, 0.3542, 0.4828], ["Nb", 0.6136, 0.0822, 0.2238], ["O", 0.8524, 0.5339, 0.2359], ["O", 0.4979, 0.1508, 0.6268], ["O", 0.0035, 0.361, 0.2386], ["O", 0.141, 0.9582, 0.1529], ["O", 0.523, 0.0327, 0.833], ["Nb", 0.4846, 0.1997, 0.4805], ["O", 0.699, 0.1196, 0.7455], ["O", 0.6059, 0.8734, 0.9473], ["O", 0.6844, 0.3439, 0.1253], ["O", 0.7144, 0.6052, 0.5996], ["O", 0.0071, 0.3319, 0.485], ["O", 0.5215, 0.3344, 0.7533], ["O", 0.0177, 0.2015, 0.7651], ["O", 0.2409, 0.7498, 0.4572], ["B", 0.0289, 0.9249, 0.1599], ["O", 0.7165, 0.6548, 0.9878], ["Nb", 0.2041, 0.8183, 0.6209], ["O", 0.4592, 0.4236, 0.1349], ["Nb", 0.5973, 0.7242, 0.9164], ["Nb", 0.9351, 0.6813, 0.2302], ["O", 0.0741, 0.62, 0.2692], ["O", 0.1698, 0.9516, 0.5142], ["O", 0.8489, 0.465, 0.0269], ["O", 0.1179, 0.1596, 0.1346], ["O", 0.9334, 0.746, 0.8682], ["O", 0.8365, 0.7157, 0.3691], ["O", 0.9225, 0.6761, 0.0766], ["Nb", 0.1211, 0.2685, 0.2557], ["Nb", 0.845, 0.1002, 0.0825], ["O", 0.3494, 0.543, 0.8309], ["O", 0.8577, 0.3279, 0.796], ["O", 0.5157, 0.1858, 0.1427], ["Nb", 0.1522, 0.35, 0.5419], ["O", 0.1481, 0.3053, 0.9034], ["O", 0.1277, 0.0635, 0.8577], ["O", 0.4496, 0.6666, 0.9556], ["Nb", 0.8651, 0.6549, 0.5095], ["Nb", 0.8366, 0.3389, 0.4755], ["Nb", 0.8438, 0.1787, 0.7357], ["O", 0.5741, 0.4317, 0.9224], ["Nb", 0.8701, 0.6004, 0.9311], ["O", 0.2301, 0.356, 0.1659], ["O", 0.6044, 0.5474, 0.4044], ["Nb", 0.5547, 0.3082, 0.0403], ["O", 0.29, 0.5674, 0.2921], ["O", 0.868, 0.4976, 0.485], ["O", 0.2166, 0.6582, 0.6702], ["O", 0.7798, 0.091, 0.2304], ["O", 0.6016, 0.2065, 0.9254], ["Nb", 0.1983, 0.0939, 0.465], ["Nb", 0.3121, 0.5325, 0.6738], ["O", 0.5557, 0.9503, 0.2389], ["O", 0.0626, 0.4166, 0.6809], ["O", 0.2094, 0.3096, 0.3922], ["O", 0.9525, 0.983, 0.0923], ["O", 0.7758, 0.914, 0.8151], ["O", 0.5937, 0.1487, 0.3798], ["B", 0.5745, 0.4226, 0.8074], ["O", 0.9515, 0.0263, 0.7456], ["Nb", 0.9158, 0.8508, 0.7551], ["O", 0.275, 0.379, 0.6585], ["O", 0.9929, 0.8378, 0.2253], ["O", 0.6191, 0.4988, 0.7309], ["O", 0.0056, 0.5124, 0.8884], ["O", 0.3522, 0.1209, 0.4261], ["O", 0.3214, 0.8725, 0.6859], ["O", 0.8262, 0.1107, 0.9165], ["O", 0.322, 0.1451, 0.7742], ["O", 0.8957, 0.2473, 0.0937], ["O", 0.8656, 0.775, 0.6261], ["Nb", 0.8372, 0.391, 0.1667], ["B", 0.365, 0.5915, 0.9348], ["B", 0.0416, 0.0898, 0.7909], ["O", 0.2083, 0.5075, 0.5053], ["O", 0.0743, 0.8493, 0.7109], ["O", 0.8499, 0.2052, 0.581], ["O", 0.6941, 0.3638, 0.5441], ["O", 0.4415, 0.5605, 0.5933], ["O", 0.8038, 0.3163, 0.328], ["O", 0.2635, 0.0725, 0.0352], ["Nb", 0.32, 0.4835, 0.1605], ["Nb", 0.2478, 0.1784, 0.9112], ["O", 0.6855, 0.0442, 0.0548], ["Nb", 0.676, 0.0216, 0.8896], ["O", 0.2936, 0.5627, 0.0236], ["Nb", 0.4801, 0.1815, 0.7949], ["O", 0.3932, 0.2517, 0.9389], ["O", 0.0272, 0.6599, 0.4905], ["O", 0.1694, 0.1901, 0.585], ["O", 0.7975, 0.5776, 0.7911], ["O", 0.0974, 0.1261, 0.3492]]}, "structure_after_r2scan": {"lattice_angstrom": [[12.018, -0.149, -0.006], [-0.149, 11.879, -0.063], [-0.006, -0.063, 11.317]], "sites_fractional": [["B", 0.1708, 0.057, 0.1064], ["Nb", 0.1631, 0.6295, 0.3856], ["B", 0.6895, 0.5958, 0.7234], ["Nb", 0.5833, 0.4746, 0.5249], ["Nb", 0.025, 0.3724, 0.8294], ["O", 0.6284, 0.6923, 0.7709], ["O", 0.4802, 0.3447, 0.4748], ["Nb", 0.6083, 0.0744, 0.2223], ["O", 0.8716, 0.5278, 0.2537], ["O", 0.4915, 0.1505, 0.6325], ["O", 0.0151, 0.3694, 0.2206], ["O", 0.1339, 0.9579, 0.1532], ["O", 0.5283, 0.0396, 0.8349], ["Nb", 0.4775, 0.1899, 0.479], ["O", 0.7105, 0.1074, 0.7363], ["O", 0.6074, 0.8735, 0.9431], ["O", 0.6884, 0.3509, 0.1345], ["O", 0.7067, 0.6109, 0.5944], ["O", 0.0108, 0.3393, 0.471], ["O", 0.5101, 0.3369, 0.7543], ["O", 0.02, 0.2023, 0.778], ["O", 0.2291, 0.7566, 0.4417], ["B", 0.0238, 0.9248, 0.1687], ["O", 0.7165, 0.6571, 0.9932], ["Nb", 0.2053, 0.8262, 0.6125], ["O", 0.4629, 0.4254, 0.1459], ["Nb", 0.597, 0.7218, 0.9257], ["Nb", 0.944, 0.6828, 0.2462], ["O", 0.0917, 0.6302, 0.2321], ["O", 0.1566, 0.9573, 0.508], ["O", 0.8475, 0.468, 0.0305], ["O", 0.1097, 0.1558, 0.1136], ["O", 0.9352, 0.7482, 0.8737], ["O", 0.8171, 0.7114, 0.3665], ["O", 0.9101, 0.6783, 0.0895], ["Nb", 0.1188, 0.2667, 0.2422], ["Nb", 0.8415, 0.0943, 0.0948], ["O", 0.3627, 0.5539, 0.8161], ["O", 0.865, 0.3249, 0.8099], ["O", 0.5208, 0.1889, 0.1507], ["Nb", 0.152, 0.3538, 0.5339], ["O", 0.1533, 0.3139, 0.9126], ["O", 0.1312, 0.0699, 0.8724], ["O", 0.4514, 0.6652, 0.9668], ["Nb", 0.8473, 0.651, 0.5094], ["Nb", 0.842, 0.3406, 0.4889], ["Nb", 0.8514, 0.1762, 0.7492], ["O", 0.5692, 0.4404, 0.9265], ["Nb", 0.8676, 0.6026, 0.9354], ["O", 0.239, 0.3361, 0.1513], ["O", 0.6196, 0.5284, 0.3911], ["Nb", 0.5594, 0.3156, 0.0506], ["O", 0.2881, 0.5562, 0.2869], ["O", 0.8761, 0.4965, 0.5201], ["O", 0.228, 0.6692, 0.6603], ["O", 0.7736, 0.0812, 0.2428], ["O", 0.6025, 0.221, 0.9245], ["Nb", 0.189, 0.0979, 0.4585], ["Nb", 0.3159, 0.5407, 0.6565], ["O", 0.5414, 0.9466, 0.2312], ["O", 0.0669, 0.4095, 0.6835], ["O", 0.2118, 0.3035, 0.3826], ["O", 0.9448, 0.9778, 0.102], ["O", 0.7813, 0.9083, 0.8093], ["O", 0.5894, 0.1345, 0.3875], ["B", 0.5663, 0.4258, 0.8078], ["O", 0.9607, 0.0247, 0.7539], ["Nb", 0.9245, 0.8514, 0.7571], ["O", 0.2773, 0.3875, 0.648], ["O", 0.993, 0.8409, 0.2425], ["O", 0.6147, 0.4967, 0.7254], ["O", 0.0009, 0.5172, 0.8893], ["O", 0.3435, 0.1164, 0.4238], ["O", 0.3212, 0.8912, 0.6699], ["O", 0.8263, 0.1064, 0.9184], ["O", 0.3182, 0.1493, 0.7886], ["O", 0.889, 0.2415, 0.1041], ["O", 0.88, 0.7694, 0.6203], ["Nb", 0.8442, 0.392, 0.1751], ["B", 0.3714, 0.5898, 0.9305], ["B", 0.0468, 0.0927, 0.8023], ["O", 0.1946, 0.5133, 0.4973], ["O", 0.0793, 0.8492, 0.713], ["O", 0.8623, 0.2096, 0.5872], ["O", 0.6963, 0.3622, 0.548], ["O", 0.4436, 0.5587, 0.5712], ["O", 0.8121, 0.3153, 0.3342], ["O", 0.2709, 0.0735, 0.0517], ["Nb", 0.3212, 0.4719, 0.1555], ["Nb", 0.2486, 0.1869, 0.9317], ["O", 0.683, 0.0476, 0.054], ["Nb", 0.68, 0.015, 0.8804], ["O", 0.2973, 0.5479, 0.0132], ["Nb", 0.4753, 0.1858, 0.8061], ["O", 0.3956, 0.2567, 0.9564], ["O", 0.0119, 0.6572, 0.4386], ["O", 0.16, 0.1936, 0.5831], ["O", 0.7909, 0.5802, 0.7907], ["O", 0.0888, 0.1276, 0.3369]]}, "run_times": ["r²SCAN and HSE06 on the channel's crystal in our DFT code (4 atoms): 11 s on 16 vCPUs (Intel Xeon).", "melt and quench of the insulator on the channel with PET-MAD, 10 runs (289 atoms): 1,001 to 1,635 s each on 16 vCPUs (AMD EPYC, Intel Xeon).", "r²SCAN relaxation of the stack in our DFT code, 10 runs (379 atoms): 459 to 835 s each on 16 vCPUs (AMD EPYC, Intel Xeon).", "melt, quench and vibrations of the glass with PET-MAD, on its energy's gradient, 6 runs (99 atoms): 3,394 to 3,894 s each on 4 vCPUs (AMD EPYC).", "r²SCAN relaxation of the glass in our DFT code, 6 runs (99 atoms): 163 to 403 s each on 16 vCPUs (AMD EPYC).", "levels of the glass in our DFT code, once with HSE06 and twice with dielectric-dependent PBE0, 6 runs (99 atoms): 235 to 502 s each on 16 vCPUs (AMD EPYC)."]}